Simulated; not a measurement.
{"kind": "a ferroelectric domain wall's energy and its barrier to moving", "material": "CdS", "phase": "wurtzite (P6₃mc), whose non-polar parent has flat hexagonal layers. That phase is assumed, and needn't be the stable one, nor switch in practice", "condition": "a bulk crystal strained across its polar axis, by −3% in both directions, with c relaxed, as in a film", "wall": "180° wall on (21-30), an IDB* with a kink every 2½ cells, whose step moves those kinks", "method": "Plane-wave PAW DFT at 0 K, with no applied field and no zero-point energy, in our DFT code, whose builds are named with the runs below. The main method is r²SCAN+rVV10, on whose forces the structures were relaxed. The periodic cell has 108 sites and two walls, and is 36 Å long. Its first two vectors are the single domain's, and its third was free, under that domain's own stress, so that the energies are enthalpies. The two domains were joined at a plane and relaxed, from 3 starts. The learned potential PET-MAD then relaxed 15 shaken or shifted copies of one wall, and DFT tried 1 of the other forms that it found. The step is a climbing elastic band of 7 images, on which one wall moves by 1.32 Å to its next like place, everywhere at once. PET-MAD relaxed 4 starting paths, and DFT 1 of them, with steps that the potential proposed. All that was done again in r²SCAN and PBEsol, each from its own relaxed crystal. The values in LDA and HSE06 are single points on the main method's structures, stretched to each one's own lattice, which tend to agree better than separate relaxations would. Our DFT code's energies are on a 3×2×1 k-mesh through Γ, where the relaxations had it shifted, at a cutoff of 390 eV (300 in HSE06). Its search for lower electronic states was on for each of those points, which were closed shells, without spin. A real wall moves far more easily, by small nuclei and with the help of heat.", "numerical_checks": "In a few early wurtzites and PbTiO₃, VASP's wall energies and barriers on the same structures lay within 3% of these. In 19 walls a search three times as wide changed no energy by over 0.1%, and lowered no barrier by over 3.4 mJ/m² (7%). In short cells of 17 wurtzites and PbTiO₃ the RPA's wall energies lay 3 to 14% over r²SCAN's, and its barriers within 9%. In AgI, CuI and CuBr its energies were 25 to 290% higher, and its barriers up to 41%. In nine fluorites its energies lay within 3%, but for the Pbca wall's, which were about 10 mJ/m² (35 to 71%) lower, and its barriers were up to 54% higher. In longer cells GaN's values moved by under 1%, and the energy and barrier of PbTiO₃'s 90° wall by 1.5 and 11%.", "series": ["The 180° wall on (21-30), an IDB* with a kink every 2½ cells, whose step moves those kinks, in bulk CdS that is strained across its polar axis, changing the biaxial strain"], "lab_check": "No measured barrier or binding energy was found, nor any directly measured wall energy, so those are unchecked. The main method met five of six marks on walls' structure and gap, which were set beforehand. At GaN's (10-10) wall one domain's Ga layers lie 7.5 pm along c from the other's N layers, against a measured 8 ± 1 (7% less), and the wall expands by 4.7 pm, against 0 ± 4, which is the miss (1.7% of the planes' spacing; Labat et al., doi:10.1021/acsnano.5b03857). That plane is lower than (11-20), as is seen. The gap there is unchanged within 0.4%, where luminescence suggests a fall of 0.55% (arXiv:1607.04036). That met its mark only barely, so small changes of a gap shouldn't be trusted. In GaN with 31% Sc, the steps between facing columns are 2% larger for the metals, and 15% smaller for N, than those imaged in a film that its authors modelled at that share (arXiv:2312.08645).", "wall_energy_mJ_per_m2": {"r²SCAN+rVV10": 169.3, "r²SCAN": 148.2, "PBEsol": 145.4, "LDA": 171.8, "HSE06": 132.9}, "barrier_to_one_step_mJ_per_m2": {"r²SCAN+rVV10": 86.4, "r²SCAN": 84.0, "PBEsol": 90.7, "LDA": 99.5, "HSE06": 83.9}, "agreement": "The methods agree on the sign of the wall's energy, and span 23% of the largest value. The methods agree on the sign of the barrier, and span 16% of the largest value.", "frame": "The wall lies in the xy plane, with the domain A above it and B below, and a step moves it upwards, so that B grows. From the non-polar parent, A's cations are shifted against its anions towards +x, and B's towards −x, and at a 90° wall both towards +z as well. A row is a line of atoms along x.", "in_r²SCAN+rVV10": {"single_domain": {"lattice_Å": {"a": 4.019, "c": 6.937}, "tensile_stress_GPa": {"a": -2.8, "c": 0.0}, "change_of_polarisation_as_the_wall_passes_by_Berry_phases_µC_per_cm2": 119.0}, "expansion_across_the_wall_pm": 14, "offset_of_A's_cation_lattice_from_B's_along_x_and_y_pm": [118, -2], "rows_across_the_wall": {"columns": "element, height above the wall (Å), shift along x (Å) from the middle of its three anions in the basal plane and the two along c", "rows": ["Cd -8.3 -0.954", "Cd -7.5 -0.955", "Cd -7.0 -0.955", "Cd -6.1 -0.952", "Cd -5.7 -0.962", "Cd -4.8 -0.958", "Cd -4.4 -0.963", "Cd -3.5 -0.954", "Cd -3.1 -0.958", "Cd -2.2 -0.945", "Cd -1.8 -0.789", "Cd -0.9 -0.769", "Cd -0.4 -0.783", "Cd 0.4 0.784", "Cd 0.9 0.770", "Cd 1.8 0.789", "Cd 2.2 0.945", "Cd 3.1 0.958", "Cd 3.5 0.953", "Cd 4.4 0.963", "Cd 4.8 0.959", "Cd 5.7 0.962", "Cd 6.1 0.952", "Cd 7.0 0.955", "Cd 7.5 0.954", "Cd 8.3 0.954", "Cd 8.8 0.955"]}, "bonds_and_charges": {"about": "An ion's neighbours are the counter-ions within 1.27 times the mean of its three shortest bonds.", "in_a_domain": {"Cd": {"ions_by_number_of_neighbours": {"4": 2}, "shortest_mean_longest_bond_Å": [2.509, 2.511, 2.514], "least_and_most_Bader_charge": [0.93, 0.93]}, "S": {"least_and_most_Bader_charge": [-0.93, -0.93]}}, "within_2.9_Å_of_the_wall": {"Cd": {"ions_by_number_of_neighbours": {"4": 8}, "shortest_mean_longest_bond_Å": [2.471, 2.507, 2.556], "least_and_most_Bader_charge": [0.93, 0.94]}, "S": {"least_and_most_Bader_charge": [-0.94, -0.93]}}, "the_same_at_the_top_of_the_step": {"Cd": {"ions_by_number_of_neighbours": {"3": 1, "4": 8}, "shortest_mean_longest_bond_Å": [2.451, 2.501, 2.617], "least_and_most_Bader_charge": [0.93, 0.94]}, "S": {"least_and_most_Bader_charge": [-1.0, -0.92]}}}, "step": {"wall's_area_in_the_cell_Å2": 73.8, "images'_energies_meV": [0, 95, 314, 398, 291, 398, 313, 97, 0], "share_of_the_step's_dipole_by_formal_charges": [0.0, 0.08, 0.2, 0.32, 0.5, 0.68, 0.8, 0.92, 1.0], "furthest_move": "Cd, by 1.12 Å", "order": "The cell's 2 moving rows go one after another.", "field_that_would_tilt_every_image_below_the_start_to_first_order_MV_per_cm": 22.0}}, "in_r²SCAN": {"lattice_Å": {"a": 4.038, "c": 6.96}, "tensile_stress_GPa": {"a": -2.9, "c": 0.0}, "change_of_polarisation_as_the_wall_passes_by_Berry_phases_µC_per_cm2": 117.2}, "in_PBEsol": {"lattice_Å": {"a": 4.001, "c": 6.902}, "tensile_stress_GPa": {"a": -2.9, "c": 0.0}, "change_of_polarisation_as_the_wall_passes_by_Berry_phases_µC_per_cm2": 119.2}, "band_edges": {"about": "On the k-mesh, with the potentials lined up in the middles of the domains.", "r²SCAN+rVV10": {"gap_of_a_single_domain_eV": 1.515, "gap_of_the_cell_with_walls_eV": 1.549, "shifts_of_its_valence_and_conduction_edges_eV": [0.02, 0.05]}, "HSE06": {"gap_of_a_single_domain_eV": 2.107, "gap_of_the_cell_with_walls_eV": 2.145, "shifts_of_its_valence_and_conduction_edges_eV": [0.02, 0.05]}}, "structure_in_r²SCAN+rVV10": {"about": "The atoms within 5.5 Å of the plane where the domains were joined, in Å.", "cell": [[6.937, 0.0, 0.0], [0.0, 10.634, 0.0], [0.0, 3.761, 35.798]], "atoms": ["Cd -0.594 6.867 -4.895", "S 3.831 6.833 -4.898", "Cd 2.871 9.106 -4.456", "S 0.360 9.135 -4.422", "Cd -0.587 3.073 -3.566", "S 3.844 3.049 -3.608", "Cd 2.881 5.310 -3.138", "S 0.375 5.343 -3.146", "Cd -0.580 9.902 -2.213", "S 3.851 9.856 -2.263", "Cd 2.897 1.491 -1.924", "S 0.346 1.543 -1.838", "Cd -0.552 6.151 -0.984", "S 3.830 6.072 -0.963", "Cd 2.905 8.326 -0.542", "S 0.355 8.391 -0.470", "Cd 0.555 2.306 0.552", "S 3.104 2.241 0.478", "Cd 4.013 4.483 0.982", "S -0.370 4.562 0.961", "Cd 0.561 9.141 1.932", "S 3.112 9.088 1.847", "Cd 4.038 0.729 2.221", "S -0.393 0.775 2.272", "Cd 0.578 5.324 3.136", "S 3.083 5.292 3.143", "Cd 4.045 7.559 3.577", "S -0.386 7.583 3.616", "Cd 0.587 1.525 4.466", "S 3.098 1.497 4.430", "Cd 4.052 3.768 4.891", "S -0.373 3.800 4.894"]}, "run_times": ["r²SCAN+rVV10 relaxation of the unit cell in our DFT code, with starts or steps proposed by the learned potential PET-MAD, and its Berry phases, 2 runs (4 atoms): 56 to 83 s each on 8 vCPUs (Intel Xeon).", "r²SCAN+rVV10 relaxations and elastic bands of a clean wall in our DFT code, with starts or steps proposed by the learned potential PET-MAD (108 atoms): 1,902 s on 16 vCPUs (Intel Xeon).", "r²SCAN+rVV10 single points in our DFT code, with a search for lower electronic states (108 atoms): 140 s on 16 vCPUs (Intel Xeon).", "LDA relaxation of the unit cell in our DFT code, with starts or steps proposed by the learned potential PET-MAD, and its Berry phases, 2 runs (4 atoms): 25 to 42 s each on 8 vCPUs (AMD EPYC).", "LDA single points in our DFT code, with a search for lower electronic states (108 atoms): 348 s on 16 vCPUs (Intel Xeon).", "HSE06 relaxation of the unit cell in our DFT code, with starts or steps proposed by the learned potential PET-MAD, 2 runs (4 atoms): 26 to 45 s each on 8 vCPUs (AMD EPYC, Intel Xeon).", "HSE06 single points in our DFT code, with a search for lower electronic states (108 atoms): 2,663 s on 16 vCPUs (AMD EPYC).", "r²SCAN relaxation of the unit cell in our DFT code, with starts or steps proposed by the learned potential PET-MAD, and its Berry phases, 2 runs (4 atoms): 27 to 82 s each on 8 vCPUs (AMD EPYC, Intel Xeon).", "r²SCAN relaxations and elastic bands of a clean wall in our DFT code, with starts or steps proposed by the learned potential PET-MAD (108 atoms): 2,317 s on 16 vCPUs (Intel Xeon).", "r²SCAN single points in our DFT code, with a search for lower electronic states (108 atoms): 259 s on 16 vCPUs (Intel Xeon).", "PBEsol relaxation of the unit cell in our DFT code, with starts or steps proposed by the learned potential PET-MAD, and its Berry phases, 2 runs (4 atoms): 18 to 55 s each on 8 vCPUs (AMD EPYC, Intel Xeon).", "PBEsol relaxations and elastic bands of a clean wall in our DFT code, with starts or steps proposed by the learned potential PET-MAD (108 atoms): 985 s on 16 vCPUs (AMD EPYC).", "PBEsol single points in our DFT code, with a search for lower electronic states (108 atoms): 87 s on 16 vCPUs (AMD EPYC)."]}